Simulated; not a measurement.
{"material": "amorphous Ti₀.₇Zr₀.₃O₂ on GaN", "family": "amorphous insulators on GaN and silicon carbide", "design": {"channel": "GaN", "host": "Ti", "guest": "Zr", "share": 0.3, "nitrogen": 0}, "what": "band alignment of amorphous Ti₀.₇Zr₀.₃O₂ on GaN(0001)", "method": "The line-up is the mean of 10 stacks in r²SCAN, and the insulator's edges are the median of 6 vibrating cells in dielectric-dependent PBE0. All were quenched with the learned potential PET-MAD. The channel's edges are HSE06's, with spin–orbit coupling. The code is our DFT code, but for the channel's lattice and spin–orbit shift and the permittivity, which are VASP's. The interfaces are abrupt, with no interlayer. A stack has a gap if r²SCAN gives it over 0.3 eV at its one k-point. The others are averaged in, and the barriers are unsound if they are the majority. VASP is version 6.6.1, in our patched build r9 for the channel, and our patched build r10 for the permittivity. Stacks and cells of the glass are tested by their structures, with limits of our own, and those that fail are left out of the means. A stack fails if no chain of bonds leads through its insulator, if it holds a molecule of N₂, or if it partly crystallised. A cell of the glass fails for either of the last two reasons, and also counts as partly crystallised if neighbouring cations' bond-order vectors q₆ overlap by over 0.5 on average. One with a bond between two anions is also run in r²SCAN on 2×2×2 k-points, and fails unless it has a gap of at least 0.5 eV there. Any that fail several tests are counted under only one. The method's own check against measurements was made without these tests. In 4 of the 6 cells of the glass that count, the conduction edge passes over a different number of empty levels in the snapshot than at rest, so its shift with the vibrations is partly a change of level. PET-MAD gives forces in two ways, as the gradient of its energy and by a quicker direct prediction, which needn't agree with it. The glass alone was quenched with the gradient. The stacks, and the glasses in the method's own check against measurements, were quenched with the direct forces. On average, the middles of the stacks' films are 92% as dense as the glass. The optical permittivity is from r²SCAN in VASP.", "check_against_measurements": {"summary": "Barriers for holes were compared with 18 photoemission values from three groups, mostly of simple oxides on GaN. A change of insulator within one group's values was 0.63 eV off, against 1.03 eV for predicting no change, but among the metal oxides alone it was hardly better than predicting no change. Barriers for electrons failed the same check (1.6 eV off, no better than no change), and oxynitrides, the interface's own dipole and the other properties are unchecked.", "properties": {"barrier for holes": {"bar": "missed, with an error in a change of 0.63 eV, where 0.5 was allowed and predicting no change gives 1.03", "least_change_taken_as_resolved": "0.65 eV"}}, "failed": {"barrier for electrons": "an error in a change of 1.63 eV, against a bar of 0.50 and 1.60 for predicting no change"}}, "known_limit": "Against 12 measured cases on GaN and SiC, ten of this method's conduction edges were within about 0.8 eV, as often high as low. MgO's was about 3 eV too low, and that of an oxide of Al and Ti 1.5 eV too high. So a change in the barrier for electrons between insulators was no better than predicting none.", "caveats": ["By our own rule, a cell is partly crystallised if its cations' strongest Bragg peak is over half a perfect crystal's. Glassy ones have 0.15 to 0.4 of it, and some lie between.", "The hybrid's gaps of these glasses can miss those of real films by about 2 eV either way. Silica's is 9.9 eV against a measured 8.9 (Afanas'ev and Stesmans, 2000), and MgO's barriers on GaN are 2.3 eV for holes and 0.1 for electrons, against a measured 1.2 and 2.8 (Supardan and colleagues, 2019)."], "against_photoemission": "This very pair wasn't compared. In the check's TiO₂ on GaN, the insulator's conduction edge over the channel's valence edge is 0.53 eV above one group's measured value, and the barrier for holes is 0.34 eV above one group's measured value. This design may miss by another amount.", "percent_of_stacks_with_a_gap": 100.0, "channel_gap_ev": 3.154, "values": {"electron_barrier_ev": 0.875, "hole_barrier_ev": 0.851, "insulator_gap_ev": 4.88, "density_g_cm3": 3.788, "optical_permittivity": 4.519}, "standard_errors_of_sampling": {"electron_barrier_ev": 0.078, "hole_barrier_ev": 0.097, "insulator_gap_ev": 0.103, "density_g_cm3": 0.069, "optical_permittivity": 0.075}, "tests_of_the_structures": {"stacks": {"calculated": 10, "passed": 10}, "cells_of_the_glass": {"calculated": 6, "passed": 6}}, "definitions": "The barrier for holes is the channel's valence edge less the insulator's, and that for electrons is the insulator's conduction edge less the channel's. By our own rule, the glass's valence edge passes over one filled level for every 20 anions, which in oxides usually puts it 0.2 to 0.7 eV under the highest, and with nitrogen can put it further. Its conduction edge passes over up to as many empty levels that are spread over fewer than ten atoms.", "run_times": ["r²SCAN and HSE06 on the channel's crystal in our DFT code (4 atoms): 11 s on 16 vCPUs (Intel Xeon).", "melt and quench of the insulator on the channel with PET-MAD, 10 runs (285 atoms): 976 to 1,726 s each on 16 vCPUs (AMD EPYC, Intel Xeon).", "r²SCAN relaxation of the stack in our DFT code, 10 runs (375 atoms): 345 to 921 s each on 16 vCPUs (AMD EPYC, Intel Xeon).", "melt, quench and vibrations of the glass with PET-MAD, on its energy's gradient, 6 runs (102 atoms): 3,363 to 4,327 s each on 4 vCPUs (AMD EPYC).", "r²SCAN relaxation of the glass in our DFT code, 6 runs (102 atoms): 132 to 402 s each on 16 vCPUs (AMD EPYC).", "levels of the glass in our DFT code, once with HSE06 and twice with dielectric-dependent PBE0, 6 runs (102 atoms): 235 to 548 s each on 16 vCPUs (AMD EPYC)."]}